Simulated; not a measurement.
{"formula": "Sr8Mn3N8", "space_group": "C2/m", "property": "magnetic ground state among collinear orders", "method": {"name": "r²SCAN", "program": "dft", "known_error": "On metals of V to Ni other than oxides and halides in our tests, it told rightly whether a magnet has a net moment or is an antiferromagnet in 82 of 96, made strong magnets' net moments 14% too large on average, and gave moments to 13 of 22 that have no magnetic order. Its competing phases and elements may have used any of our builds. Put on one zero, their energies agreed within 0.13 meV per atom in nine of ten, but about one magnetic run in fifty ended in another state."}, "notes": ["The moments are spins alone, and a site's is that within a sphere whose radius is about 0.4 of its atom's shortest bond.", "A label such as Mn1 counts that element's sites, in the structure's order.", "In our tests r²SCAN made most magnetic metals' net moments too large, a few by over half. A weak moment can be several times too large, and even a large one may not be real."], "caution": "Some of these results are doubtful; see the notes after them.", "structure": {"cell": {"a": 18.904, "b": 5.316, "c": 7.574, "beta": 106.82}, "sites": [["Sr", "4i", 0.0952, 0, 0.4716], ["Sr", "4i", 0.1686, 0, 0.9636], ["Sr", "4i", 0.3017, 0, 0.6926], ["Sr", "4i", 0.4707, 0, 0.2491], ["Mn", "2a", 0, 0, 0], ["Mn", "4i", 0.3118, 0, 0.2937], ["N", "4i", 0.0268, 0, 0.7784], ["N", "4i", 0.2253, 0, 0.3278], ["N", "4i", 0.3222, 0, 0.0768], ["N", "4i", 0.3918, 0, 0.4872]], "relaxed_in": "r²SCAN", "starting_structure": "a calculated one from the Materials Project"}, "values": {"magnetic_order": "ferrimagnetic", "kind_of_order_is_decided_in_this_method": true, "net_moment_μB_per_formula_unit": 1.0, "magnetisation_T": 0.032, "site_moments_μB": {"Mn1": 3.16, "Mn2": -1.19, "N1": 0.04, "N2": 0.04, "N3": 0.06, "N4": -0.03}, "spin_polarisation_at_fermi_level_percent": -91, "whole_band_gap_of_the_insulating_spin_eV": 0.34, "list_of_orders": [{"order": "the ground state's order (spins opposed in none of the Mn2–Mn2 pairs at 5.13 Å, none at 5.15 Å and all of the Mn1–Mn2 pairs at 5.41 Å)", "energy_meV_per_magnetic_atom": -13.1}, {"order": "spins opposed in all of the Mn2–Mn2 pairs at 5.13 Å, none at 5.15 Å and all of the Mn1–Mn2 pairs at 5.41 Å", "energy_meV_per_magnetic_atom": -5.0}, {"order": "spins opposed in all of the Mn2–Mn2 pairs at 5.13 Å, all at 5.15 Å and none of the Mn1–Mn2 pairs at 5.41 Å", "energy_meV_per_magnetic_atom": -4.6}, {"order": "parallel spins", "energy_meV_per_magnetic_atom": 0}]}, "ground_state": {"method": "r²SCAN", "program": "dft", "energy_above_hull_meV_per_atom": 17}, "notes_on_the_results": {"notes": ["By their coarse meshes of k-points, the list's energies can be several meV off.", "The polarisation is averaged over about 0.1 eV, and is negative since it favours the minority spin.", "Spins are parallel out to 5.32 Å, and opposed in all of the Mn1–Mn2 pairs at 5.41 Å and in all at 5.67 Å.", "This is the lowest state found from 25 collinear starts. The list's distances and energies, per Mn, are from rougher runs with fewer k-points, on one structure close to the final one. With the two compared states relaxed and with the full k-points, this state lies 12.8 meV per Mn below parallel spins. The list leaves out further states, from −2.5 up.", "It is a half-metal, with its gap in the majority spin. The polarisation's average reaches an edge of that gap, so the polarisation isn't a half-metal's 100% in the other spin, and the crystal may only be near one.", "Without a U, r²SCAN may turn an insulating nitride with moments into a metal: in our tests HSE06 opened a gap of over 0.3 eV in 12 of 40 such metals."]}}